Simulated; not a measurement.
{"formula": "CuPdTe2", "space_group": "C2/m", "property": "band gap", "method": {"name": "HSE06, without phonons or spin–orbit coupling, but for the values that name the coupling", "program": "dft", "known_error": "In our tests HSE06 closed several narrow gaps, of up to 0.3 eV, and an optical one of 0.75 eV. A zero can also be false where the real crystal has a lower symmetry."}, "notes": ["The calculation keeps the crystal's symmetry, so it could miss a gap that needs orbitals or charges to order, or atoms to pair."], "structure": {"cell": {"a": 12.867, "b": 4.055, "c": 7.786, "beta": 116.75}, "sites": [["Cu", "4i", 0.1221, 0, 0.7784], ["Pd", "2a", 0, 0, 0], ["Pd", "2d", 0, 0.5, 0.5], ["Te", "4i", 0.1059, 0, 0.4152], ["Te", "4i", 0.348, 0, 0.9666]], "relaxed_in": "r²SCAN", "starting_structure": "a calculated one from the Alexandria database"}, "values": {"band_gap_eV": 0.0, "band_gap_with_spin_orbit_eV": 0.0}, "ground_state": {"method": "r²SCAN", "program": "dft", "energy_above_hull_meV_per_atom": 59, "band_gap_eV": 0.0, "band_gap_with_spin_orbit_eV": 0.0, "magnetic_order": "none"}, "notes_on_the_results": {"notes": ["When HSE06 is made self-consistent with spin–orbit coupling, there is still no gap."]}, "run_times": {"this_property": ["HSE06 single point with band energies (8 atoms, 108 k-points, bands at 12 k-points): 56 s on 16 vCPUs (Intel Xeon).", "HSE06 single point (8 atoms, 108 k-points): 21 s on 16 vCPUs (AMD EPYC).", "r²SCAN+SOC single point with band energies (8 atoms, 200 k-points, with a search for the band edges over many further k-points): 26 s on 16 vCPUs (AMD EPYC).", "HSE06+SOC single point with band energies (8 atoms, 108 k-points, bands at 4 k-points): 2.7 min on 32 vCPUs (AMD EPYC).", "Together these used 1.9 vCPU-hours."]}}